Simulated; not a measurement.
{"formula": "PbB4O7", "space_group": "Pmn2_1", "property": "relaxed structure and ground state", "method": {"name": "rev-vdW-DF2", "program": "VASP 6.6.1", "in_general": "The crystal is relaxed with density functional theory in VASP, a plane-wave PAW code, using rev-vdW-DF2, a nonlocal van der Waals functional, with spin. DFT starts from a learned potential's guess (PET-MAD or PET-OMat) where that lies near the starting structure, and from the starting structure too where the guess goes far. A few collinear magnetic orders are tried wherever a moment survives, and the relaxation keeps the starting symmetry unless such an order lowers it. All this is at 0 K, for perfectly ordered crystals, without zero-point energy, spin–orbit coupling or a Hubbard U. VASP gives the energies, forces and stresses, and our own optimiser moves the atoms and the cell, with the stress corrected for the finite cutoff.", "caveats": ["Spin–orbit coupling, which is left out, may narrow this gap. In our tests on 186 insulators with lead, pooled over methods from PBE and r²SCAN to hybrids and G₀W₀, it took 0.3 eV off the gap in the median, and up to 1.4."]}, "values": {"volume_Å3_per_atom": 8.64, "density_g_per_cm3": 5.8, "formation_energy_eV_per_atom": -2.382, "band_gap_eV": 4.23, "least_direct_gap_eV": 4.89, "magnetic_order": "none"}, "structure": {"cell": {"a": 10.881, "b": 4.472, "c": 4.264}, "sites": [["Pb", "2a", 0, 0.1988, 0], ["B", "4b", 0.1219, 0.6741, 0.5014], ["B", "4b", 0.2486, 0.823, 0.9753], ["O", "2a", 0, 0.7666, 0.3938], ["O", "4b", 0.1363, 0.729, 0.8352], ["O", "4b", 0.1436, 0.3595, 0.4279], ["O", "4b", 0.2204, 0.8704, 0.3308]], "relaxed_in": "rev-vdW-DF2", "starting_structure": "a measured one from the Crystallography Open Database", "before_relaxation": {"space_group": "Pmn2_1", "cell": {"a": 10.86, "b": 4.463, "c": 4.251}, "sites": [["Pb", "2a", 0, 0.1984, 0], ["B", "4b", 0.1224, 0.675, 0.4932], ["B", "4b", 0.2479, 0.82, 0.9652], ["O", "2a", 0, 0.765, 0.3842], ["O", "4b", 0.1361, 0.73, 0.8252], ["O", "4b", 0.1448, 0.362, 0.4182], ["O", "4b", 0.2195, 0.872, 0.3182]]}}, "measured": ["Measured at 293 K: a = 10.860 Å, b = 4.463 Å and c = 4.251 Å (Corker and Glazer, Acta Crystallographica B, 1996; COD 2101476). The relaxed volume is 0.7% larger. In the measured cell, the relaxed fractional coordinates put every atom within 0.04 Å of its measured place."], "notes_on_the_results": {"notes": ["Relaxed PbB₄O₇: space group Pmn2_1, 24 atoms in the primitive cell, 8.64 Å³ per atom, 5.80 g/cm³", "Neighbours: Pb has 10 O at 2.51 to 3.04 Å [5 more O at 3.14 to 3.23 Å]. B1 and B2 have 4 O at 1.42 to 1.56 Å. O1 has 2 B at 1.46 Å (130° apart) and 1 Pb at 2.56 Å. O2 has 2 B at 1.42 and 1.45 Å (124° apart) and 2 Pb at 2.67 and 2.88 Å. O3 has 2 B at 1.44 and 1.46 Å (130° apart) and 2 Pb at 2.51 and 2.98 Å. O4 has 3 B (1 at 1.54 and 2 at 1.56 Å). The shortest Pb–B distance is 3.19 Å.", "Formation energy: −2.382 eV per atom, from fcc Pb (space group Fm-3m), α-rhombohedral B (space group R-3m) and O₂ molecules.", "Magnetism: no moments survive from a start with parallel spins.", "Band gap (rev-vdW-DF2): 4.23 eV, indirect, from the zone-boundary point k = (0, 0.5, 0) to Γ. The least direct gap is 4.89 eV, at Γ. Spin–orbit coupling, which is left out, may narrow this gap. In our tests on 186 insulators with lead, pooled over methods from PBE and r²SCAN to hybrids and G₀W₀, it took 0.3 eV off the gap in the median, and up to 1.4. Here k is in the reciprocal axes of the conventional cell."]}, "run_times": {"this_calculation": ["VASP, rev-vdW-DF2 single point, 2 runs (24 atoms): 61 s (24 k-points, spin-polarised, light settings) and 85 s (100 k-points) on 32 vCPUs.", "The learned potential PET-OMat, finite-difference Hessian to precondition DFT's relaxation (24 atoms): 11 s on 4 vCPUs (Intel Xeon).", "VASP, rev-vdW-DF2 relaxation (24 atoms, 24 k-points, 3 steps): 2.6 min on 32 vCPUs (AMD EPYC).", "VASP, rev-vdW-DF2 single point with band energies (24 atoms, 60 k-points, bands at 95 k-points): 2.9 min on 32 vCPUs (AMD EPYC).", "Together these used 4.2 vCPU-hours."]}}